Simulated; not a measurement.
{"formula": "CuMnTeO6", "space_group": "P4_2nm", "property": "phonon spectrum", "method": {"name": "harmonic phonons by finite displacements in r²SCAN+U", "program": "The DFT code for the forces and phonopy 4.13 for the interpolation, with our own scripts for the force constants and sums", "known_error": "In our tests on crystals that r²SCAN makes magnetic metals, the highest optical frequency at Γ, without any longitudinal shift, was typically 4% from the measured one and at worst 19% (12 crystals), but it gave a stable ferromagnet (hcp Co) a large imaginary mode in two programs."}, "notes": ["The force constants are from frozen waves at 6 distinct wavevectors, on a superlattice that is at least 9 Å across.", "The electrons are smeared by 0.15 eV, which weakens any anomaly that comes from the Fermi surface.", "On a superlattice under 10 Å across the displacements may be off by 5% or more, since it has few of the long waves on which they rest.", "The sums over the modes are given whether or not the crystal survives to each temperature, and leave out anharmonicity, thermal expansion, the electrons' part and the spins' part.", "The forces are those of its calculated ferrimagnetic order at 0 K.", "The k-points can move a metal's low modes far: in our tests a denser mesh raised one by half in one metal, and made a large imaginary one real in another.", "An instability that the Fermi surface causes between the calculated wavevectors could be missed, as could a weak one to a uniform strain.", "The Debye temperature is that of a Debye spectrum with the same mean frequency, and can lie far from the usual one, which rests on the sound waves.", "The dispersion's lines are in the reciprocal axes of the conventional cell, and run from Γ up to the wave that doubles the primitive cell. A point with * is interpolated, which is least sure for the lowest branches, and can make a real mode imaginary. On a superlattice under 10 Å across, a low mode with * can be off by half or more, as one was in our test of HfVGe.", "The values leave out spin–orbit coupling.", "The remaining notes are on the crystal's structure and ground state.", "r²SCAN+U can choose the wrong magnetic order, or give one to a crystal that really has none."], "caution": "Some of these results are doubtful; see the notes after them.", "structure": {"cell": {"a": 4.563, "c": 8.983}, "sites": [["Cu", "2a", 0, 0, 0], ["Mn", "2a", 0, 0, 0.3326], ["Te", "2a", 0, 0, 0.6677], ["O", "4c", 0.1889, 0.1889, 0.4995], ["O", "4c", 0.1977, 0.1977, 0.8291], ["O", "4c", 0.1979, 0.1979, 0.1709]], "relaxed_in": "r²SCAN+U (U = 1.7 eV on Mn)", "starting_structure": "a calculated one from the Alexandria database"}, "values": {"has_imaginary_modes": false, "highest_frequency_cm-1": 709, "optical_frequencies_at_gamma_cm-1": [113, 113, 132, 160, 160, 185, 218, 227, 227, 246, 260, 262, 262, 278, 278, 290, 290, 295, 304, 304, 304, 325, 334, 334, 358, 379, 394, 402, 402, 467, 478, 488, 488, 490, 502, 502, 512, 544, 552, 552, 582, 585, 585, 611, 611, 613, 619, 657, 669, 691, 698], "frequencies_at_zone_boundary_cm-1": {"Z": [61, 61, 71, 71, 140, 140, 168, 168, 189, 189, 212, 212, 244, 244, 272, 272, 279, 279, 285, 285, 299, 299, 303, 303, 334, 334, 351, 351, 388, 388, 410, 410, 465, 465, 475, 475, 505, 505, 518, 518, 548, 548, 567, 567, 587, 587, 609, 609, 618, 618, 666, 666, 695, 695], "X": [111, 111, 133, 133, 153, 153, 173, 173, 186, 186, 190, 190, 218, 218, 252, 252, 260, 260, 284, 284, 304, 304, 312, 312, 334, 334, 336, 336, 374, 374, 387, 387, 457, 457, 476, 476, 496, 496, 504, 504, 531, 531, 577, 577, 589, 589, 603, 603, 639, 639, 688, 688, 698, 698], "M": [114, 114, 140, 140, 144, 144, 172, 172, 193, 193, 216, 216, 254, 254, 259, 259, 272, 272, 278, 278, 289, 289, 294, 294, 329, 329, 349, 349, 377, 377, 411, 411, 476, 476, 499, 499, 507, 507, 517, 517, 518, 518, 550, 550, 589, 589, 598, 598, 613, 613, 684, 684, 691, 691], "A": [119, 119, 129, 129, 160, 160, 178, 186, 215, 215, 226, 226, 226, 228, 247, 247, 256, 262, 277, 279, 282, 282, 288, 290, 338, 349, 349, 353, 383, 383, 422, 422, 475, 480, 485, 485, 488, 502, 512, 530, 532, 532, 550, 550, 590, 590, 597, 600, 611, 611, 682, 684, 689, 697], "R": [120, 120, 124, 124, 163, 163, 172, 172, 184, 184, 202, 202, 217, 217, 255, 255, 258, 258, 279, 279, 287, 287, 293, 293, 342, 342, 351, 351, 378, 378, 396, 396, 449, 449, 481, 481, 491, 491, 505, 505, 522, 522, 574, 574, 591, 591, 606, 606, 639, 639, 688, 688, 698, 698]}, "dispersion_cm-1": {"(ζ, 0, 0)": {"ζ = 0": [0, 0, 0, 113, 113, 132, 160, 160, 185, 218, 227, 227, 246, 259, 262, 262, 278, 278, 290, 290, 295, 304, 305, 305, 325, 334, 334, 358, 379, 394, 402, 402, 467, 478, 488, 488, 490, 502, 502, 512, 544, 552, 552, 582, 585, 585, 611, 611, 613, 619, 657, 669, 691, 698], "ζ = 1/4*": [60, 77, 104, 133, 135, 141, 157, 163, 164, 208, 209, 216, 240, 246, 256, 267, 270, 273, 283, 290, 291, 300, 316, 318, 321, 327, 335, 361, 365, 384, 392, 397, 463, 471, 482, 486, 489, 497, 507, 508, 516, 550, 569, 578, 582, 593, 599, 609, 625, 633, 673, 683, 694, 699], "ζ = 1/2": [111, 111, 133, 133, 153, 153, 173, 173, 186, 186, 190, 190, 218, 218, 252, 252, 260, 260, 284, 284, 304, 304, 312, 312, 334, 334, 336, 336, 374, 374, 387, 387, 457, 457, 476, 476, 496, 496, 504, 504, 531, 531, 577, 577, 589, 589, 603, 603, 639, 639, 688, 688, 698, 698]}, "(ζ, ζ, 0)": {"ζ = 0": [0, 0, 0, 113, 113, 132, 160, 160, 185, 218, 227, 227, 246, 259, 262, 262, 278, 278, 290, 290, 295, 304, 305, 305, 325, 334, 334, 358, 379, 394, 402, 402, 467, 478, 488, 488, 490, 502, 502, 512, 544, 552, 552, 582, 585, 585, 611, 611, 613, 619, 657, 669, 691, 698], "ζ = 1/4*": [71, 85, 132, 141, 150, 159, 160, 169, 187, 188, 202, 210, 221, 223, 258, 273, 275, 277, 280, 290, 294, 295, 311, 314, 318, 326, 342, 359, 363, 383, 386, 408, 459, 471, 486, 488, 496, 498, 508, 509, 516, 551, 553, 575, 587, 589, 595, 612, 626, 629, 672, 678, 695, 709], "ζ = 1/2": [114, 114, 140, 140, 144, 144, 172, 172, 193, 193, 216, 216, 254, 254, 259, 259, 272, 272, 278, 278, 289, 289, 294, 294, 329, 329, 349, 349, 377, 377, 411, 411, 476, 476, 499, 499, 507, 507, 517, 517, 518, 518, 550, 550, 589, 589, 598, 598, 613, 613, 684, 684, 691, 691]}, "(0, 0, ζ)": {"ζ = 0": [0, 0, 0, 113, 113, 132, 160, 160, 185, 218, 227, 227, 246, 259, 262, 262, 278, 278, 290, 290, 295, 304, 305, 305, 325, 334, 334, 358, 379, 394, 402, 402, 467, 478, 488, 488, 490, 502, 502, 512, 544, 552, 552, 582, 585, 585, 611, 611, 613, 619, 657, 669, 691, 698], "ζ = 1/4*": [33, 33, 73, 97, 97, 142, 174, 174, 186, 199, 221, 221, 226, 267, 267, 276, 277, 277, 278, 289, 289, 303, 303, 317, 327, 334, 334, 359, 382, 392, 406, 406, 470, 474, 474, 477, 496, 510, 513, 513, 550, 550, 551, 579, 586, 586, 610, 610, 614, 619, 661, 668, 693, 698], "ζ = 1/2": [61, 61, 71, 71, 140, 140, 168, 168, 189, 189, 212, 212, 244, 244, 272, 272, 279, 279, 285, 285, 299, 299, 303, 303, 334, 334, 351, 351, 388, 388, 410, 410, 465, 465, 475, 475, 505, 505, 518, 518, 548, 548, 567, 567, 587, 587, 609, 609, 618, 618, 666, 666, 695, 695]}}, "density_of_states": {"bin_width_cm-1": 40, "percent_of_modes": [0, 1, 3, 6, 9, 7, 9, 11, 6, 7, 2, 5, 10, 4, 8, 6, 1, 6]}, "mean_frequency_cm-1": 381, "mean_frequency_by_element_cm-1": {"Cu": 230, "Mn": 309, "Te": 237, "O": 442}, "debye_temperature_of_the_mean_frequency_K": 730, "widest_gap_cm-1": 27, "branch_groups": [{"branches": 32, "range_cm-1": [0, 422], "kinetic_energy_percent": {"O": 50, "Cu": 18, "Te": 16, "Mn": 16}}, {"branches": 18, "range_cm-1": [449, 639], "kinetic_energy_percent": {"O": 90}}, {"branches": 4, "range_cm-1": [657, 709], "kinetic_energy_percent": {"O": 96}}], "zero_point_energy_meV_per_atom": 70.8, "vibrational_free_energy_meV_per_atom": {"50 K": 71, "100 K": 70, "200 K": 63, "298 K": 49, "600 K": -28, "1000 K": -185}, "vibrational_entropy_J_per_K_mol_atoms": {"50 K": 0.6, "100 K": 3.1, "200 K": 10.1, "298 K": 16.7, "600 K": 31.5, "1000 K": 43.6}, "isochoric_heat_capacity_J_per_K_mol_atoms": {"50 K": 1.7, "100 K": 6.3, "200 K": 14.2, "298 K": 18.6, "600 K": 23.0, "1000 K": 24.2}, "isochoric_specific_heat_at_298_K_J_per_g_K": 0.489, "mean_on_site_force_constant_N_per_m": {"Cu": 230, "Mn": 360, "Te": 578, "O": 210}, "rms_displacement_along_one_axis_at_298_K_Å": {"Cu": 0.063, "Mn": 0.058, "Te": 0.053, "O": 0.077}, "rms_displacement_along_one_axis_at_0_K_Å": {"Cu": 0.037, "Mn": 0.035, "Te": 0.028, "O": 0.054}, "rms_displacement_by_axis_at_298_K_Å": {"Cu": {"c": 0.056, "perpendicular to c": 0.067}, "Mn": {"c": 0.054, "perpendicular to c": 0.06}, "Te": {"c": 0.05, "perpendicular to c": 0.055}, "O": {"c": 0.067, "perpendicular to c": 0.081}}}, "ground_state": {"method": "r²SCAN+U", "program": "dft", "energy_above_hull_meV_per_atom": 0, "magnetic_order": "ferrimagnetic"}, "notes_on_the_results": {"notes": ["The zone's boundary is listed only where a wave doubles the cell. The softest mode there has 40% of its kinetic energy on Te, 27% on O, 16% on Cu and 16% on Mn, and moves the atoms mostly perpendicular to c.", "It's calculated as a metal, without LO–TO splitting, so if the real crystal has a gap, the top of each band of modes may be too low.", "The remaining notes are on the crystal's structure and ground state.", "The crystal comes out as a metal with its U, which suits insulators: a U favours moments, and an order of charges or orbitals that would open a gap can be missed."]}, "run_times": {"this_property": ["r²SCAN+U single point, 74 runs (spin-polarised): from 29 s (18 atoms, 256 k-points) to 2.1 min (36 atoms, 128 k-points) on 16 vCPUs, summing to 1.8 h.", "phonopy, phonon spectrum and thermal properties from given force constants (18 atoms): 2 s on 4 vCPUs (AMD EPYC).", "phonopy, phonon density of states from given force constants (18 atoms): 2 s on 4 vCPUs (AMD EPYC).", "phonopy, phonon dispersion from given force constants (18 atoms): 2 s on 4 vCPUs (AMD EPYC).", "Together these used 29 vCPU-hours."]}}